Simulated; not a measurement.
{"formula": "LiDyP4O12", "space_group": "C2/c", "property": "large polarons", "method": {"name": "r²SCAN, by Fröhlich's model and Feynman's solution of it, from the band masses, the Born charges and the vibrations at Γ", "program": "our DFT code", "known_error": "In our tests on six simple semiconductors and halides, the electrons' coupling lay within 20% of the value that follows from measurements in five (listed by Devreese, arXiv:cond-mat/0004497) and was half of it in CuCl (whose measured phonon we took from memory), and holes, edges of d or f bands and compounds of Pb, Bi or Po weren't tested; none of those tests used our PAW files with 4f in the core."}, "notes": ["With 4f held in the core, the band edges are those of the other electrons, and the real crystal may have a 4f level between them.", "Masses are in electron masses, at the polar phonons' energy from each band edge, and α is the Fröhlich coupling. The model leaves out short-range forces, which can trap a carrier whatever its α.", "Here k is in the reciprocal vectors of the cell that is given.", "The remaining notes are on the crystal's structure and ground state.", "Dy is calculated as trivalent, with its 4f electrons held in the core, so their moment and levels are left out. Its PAW file is pslibrary's, regenerated with an added f projector that was set by agreement with VASP.", "The gap in r²SCAN is usually too narrow, but the 4f levels that are left out, above all Pr's and Tb's, can really lie inside a wide gap, and make the real one narrower still."], "caution": "Some of these results are doubtful; see the notes after them.", "structure": {"cell": {"a": 16.247, "b": 7.015, "c": 9.567, "beta": 126.1}, "sites": [["Li", "4e", 0, 0.207, 0.25], ["Dy", "4e", 0, 0.7037, 0.25], ["P", "8f", 0.1372, 0.052, 0.1595], ["P", "8f", 0.1459, 0.3504, 0.597], ["O", "8f", 0.0647, 0.0028, 0.2025], ["O", "8f", 0.0698, 0.4167, 0.416], ["O", "8f", 0.1128, 0.2165, 0.0428], ["O", "8f", 0.128, 0.3842, 0.7303], ["O", "8f", 0.1563, 0.1257, 0.579], ["O", "8f", 0.2451, 0.0778, 0.3423]], "relaxed_in": "r²SCAN", "starting_structure": "a measured one from the Crystallography Open Database"}, "values": {"electron_frohlich_coupling": 2.44, "electron_polaron_binding_meV": 172, "electron_polaron_mass_m_e": 0.86, "hole_frohlich_coupling": 12.5, "hole_polaron_binding_meV": null, "hole_polaron_mass_m_e": null, "mean_longitudinal_polar_phonon_meV": 68}, "ground_state": {"method": "r²SCAN", "program": "our DFT code", "energy_above_hull_meV_per_atom": 0, "magnetic_order_without_4f_moments": "none"}, "notes_on_the_results": {"notes": ["ε∞ is 2.61 and ε₀ is 6.23, and 1/ε∞ − 1/ε₀, as a mean over directions, is 0.222. The longitudinal polar modes that screen most lie between 22 and 161 meV. One mean stands for them only roughly.", "Electrons, at Γ: the conductivity mass is 0.53, and α uses ⟨√m⟩² = 0.53. Summed over the polar modes, α is 2.44, and with a mean phonon of 68 meV the length √(ħ/2mω) is 10.3 Å. The polaron is bound by 172 meV, and its mass is 0.86.", "Holes, at a point near k = (0, 0.32, 0): the conductivity mass is 13, and α uses ⟨√m⟩² = 14. Summed over the polar modes, α is 12.45, and with a mean phonon of 69 meV the length √(ħ/2mω) is 2.0 Å. The polaron is bound by 1330 meV, and its mass is 5500. The polaron's binding and mass count as no value, since so strongly coupled a carrier may well trap itself and hop, which a large polaron's model doesn't describe."]}, "run_times": {"this_property": ["Our DFT code, r²SCAN DFPT Γ-point phonons, permittivity and Born charges with their ground state (36 atoms, 24 k-points): 26 min on 16 vCPUs (Intel Xeon).", "Our DFT code, r²SCAN single point with band energies, 2 runs (36 atoms, 24 k-points): 15 s (bands at 105 k-points) and 28 s (bands at 197 k-points) on 16 vCPUs (AMD EPYC).", "Our DFT code, r²SCAN single point with band energies (36 atoms, 24 k-points, bands at 1 k-point): 21 s on 4 vCPUs (Intel Xeon).", "Together these used 7.2 vCPU-hours."]}}